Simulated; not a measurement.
{"formula": "MnWO4", "space_group": "P2/c", "property": "the electronic and static permittivities, Born charges and optical vibrations at Γ", "method": {"name": "the dielectric response, starting from the crystal as relaxed in r²SCANh", "program": "our DFT code", "run_in": "r²SCAN, with HSE06's ε∞", "as_run": ["A magnet's response isn't set up here in r²SCANh, so the crystal was relaxed again in r²SCAN. Its cell is then 0.3% smaller, and its gap on the k-mesh is 1.90 eV."], "in_general": "Perturbation theory gives the electronic permittivity and, except in most magnets, the Born charges. Where it can't take the ground state's functional, another stands in. Harmonic vibrations give the ions' part. Against measurements, r²SCAN's electronic permittivity was typically 5% off (HSE06's 2%), at worst 31% high or 66% low, and the top frequency 3%. Across 120 crystals, r²SCAN's static permittivity was typically 4% off below 20, and 21% above. Our DFT code gives the electrons' response and force constants. A repeat uses VASP. Our own scripts take slopes where runs give only forces or Berry phases, impose symmetry and sum rules, find the modes, and apply Gonze and Lee's formulas.", "caveats": ["Our DFT code calculated the vibrations at Γ and the Born charges in r²SCAN, from the forces and the Berry phases with atoms moved, for the relaxed crystal, in its magnetic order. Perturbation theory here doesn't take that functional with spin, so the electronic permittivity is HSE06's, on the same structure. In our tests HSE06's electronic permittivity was 5% below the measured one in MnO, and 7 to 25% below PBEsol+U's in four oxides."]}, "notes": ["Our DFT code calculated the vibrations at Γ and the Born charges in r²SCAN, from the forces and the Berry phases with atoms moved, for the relaxed crystal, in its magnetic order. Perturbation theory here doesn't take that functional with spin, so the electronic permittivity is HSE06's, on the same structure. In our tests HSE06's electronic permittivity was 5% below the measured one in MnO, and 7 to 25% below PBEsol+U's in four oxides."], "structure": {"cell": {"a": 4.796, "b": 5.75, "c": 4.974, "beta": 91.03}, "sites": [["Mn", "2e", 0, 0.1824, 0.25], ["W", "2f", 0.5, 0.6806, 0.25], ["O", "4g", 0.2482, 0.1261, 0.6043], ["O", "4g", 0.2888, 0.3966, 0.0575]], "relaxed_in": "r²SCANh", "starting_structure": "a measured one from the Crystallography Open Database"}, "values": {"electronic_permittivity": "4.9 (in HSE06, on the structure from r²SCAN)", "static_permittivity": 15.5, "refractive_index": "2.213 (in HSE06, on the structure from r²SCAN)", "birefringence": "0.157 (in HSE06, on the structure from r²SCAN)", "lowest_optical_vibration_at_Γ_in_cm⁻¹": "91 (in r²SCAN)", "highest_vibration_at_Γ_without_the_longitudinal_shift_in_cm⁻¹": "842 (in r²SCAN)", "highest_vibration_at_Γ_with_the_longitudinal_shift_in_cm⁻¹": 879}, "notes_on_the_results": {"notes": ["A magnet's response isn't set up here in r²SCANh, so the crystal was relaxed again in r²SCAN. Its cell is then 0.3% smaller, and its gap on the k-mesh is 1.90 eV.", "Electronic permittivity ε∞, with the ions held: 4.57 along b, and from 4.86 to 5.26 in the plane of a and c, with a mean of 4.90. Well below the gap and above the vibrations, the mean gives a refractive index of 2.213, and the birefringence is 0.157.", "Born charges in e, as means over directions: Mn +2.75 (principal values +2.51, +2.55 and +3.18), W +6.30 (principal values +5.50, +5.84 and +7.57), O1 −2.10 (principal values −3.92, −1.40 and −0.97), O2 −2.43 (principal values −3.92, −2.36 and −1.00).", "Static permittivity, with the ions free and the cell held: 12.6 along b, and from 14.4 to 19.4 in the plane of a and c, with a mean of 15.5. Of the 10.6 that the ions add to the mean, 2.05 comes from the vibration at 270 cm⁻¹ (kinetic energy 81% O and 12% W), 1.49 from that at 244 cm⁻¹ (83% O and 14% W) and 1.26 from that at 542 cm⁻¹ (90% O and 10% W). The lowest vibration that adds 0.1 or more is at 156 cm⁻¹ (47% O and 44% Mn), and adds 0.69. The polar vibrations' mean frequency, weighted by what each adds and taken over inverse squares, is 253 cm⁻¹.", "Optical vibrations at Γ, without the longitudinal shift, run from 91 to 842 cm⁻¹, and number 33. The lowest one's kinetic energy is 82% W and 10% Mn, and the highest one's 96% O. With the field that a long polar wave brings, the highest frequency in any direction is 879 cm⁻¹, and that vibration's kinetic energy is 88% O and 11% W.", "For comparison, the crystal was relaxed again and calculated wholly in PBEsol, with a U of 3.9 eV on Mn and 6.2 eV on W. Its volume there is 1.9% larger. That gives a mean electronic permittivity of 5.24 and a static one of 16.2, with the lowest vibration at 91 cm⁻¹."]}, "run_times": {"this_calculation": ["Our DFT code, r²SCAN single point (24 atoms, 36 k-points, spin-polarised): 40 s on 4 vCPUs (Intel Xeon).", "Our DFT code, r²SCAN single point (24 atoms, 144 k-points, spin-polarised): 13 s on 16 vCPUs (AMD EPYC).", "Our DFT code, r²SCAN relaxation (24 atoms, 36 k-points, spin-polarised, 8 steps): 30 s on 16 vCPUs (AMD EPYC).", "Our DFT code, r²SCAN single point with band energies, 4 runs (24 atoms, 144 k-points, spin-polarised): from 22 s (bands at 94 k-points) to 31 s (bands at 51 k-points) on 16 vCPUs, summing to 1.7 min.", "Our DFT code, r²SCAN finite-difference Γ-point phonons with their ground state (24 atoms, 75 k-points, spin-polarised): 13 min on 16 vCPUs (AMD EPYC).", "Our DFT code, r²SCAN single point with Berry-phase polarisation, 19 runs (24 atoms, 90 k-points, spin-polarised): 77 s to 3.3 min each on 16 vCPUs, summing to 37 min.", "Our DFT code, HSE06 single point (24 atoms, 18 k-points, spin-polarised): 1.7 min on 16 vCPUs (AMD EPYC).", "Our DFT code, HSE06 DFPT permittivity and Born charges with their ground state (24 atoms, 18 k-points, spin-polarised): 8.0 min on 32 vCPUs (AMD EPYC).", "Our DFT code, PBEsol+U single point (24 atoms, 36 k-points, spin-polarised): 13 s on 4 vCPUs (AMD EPYC).", "Our DFT code, PBEsol+U single point (24 atoms, 144 k-points, spin-polarised): 27 s on 16 vCPUs (Intel Xeon).", "Our DFT code, PBEsol+U relaxation (24 atoms, 36 k-points, spin-polarised, 7 steps): 38 s on 16 vCPUs (Intel Xeon).", "Our DFT code, PBEsol+U single point with band energies, 3 runs (24 atoms, 144 k-points, spin-polarised): from 16 s (bands at 35 k-points) to 48 s (bands at 94 k-points) on 16 vCPUs, summing to 88 s.", "Our DFT code, PBEsol+U DFPT Γ-point phonons, permittivity and Born charges with their ground state (24 atoms, 75 k-points, 144-point k-mesh for the field's response in a reduced basis, spin-polarised): 21 min on 16 vCPUs (AMD EPYC).", "Together these used 25 vCPU-hours."]}}